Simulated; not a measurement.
{"formula": "SrCa7Mn7TiO22", "space_group": "Cm", "property": "Bader charges", "method": {"name": "r²SCAN+U (U = 1.7 eV on Mn and 1.4 eV on Ti), with Bader's analysis of the density", "program": "our DFT code", "known_error": "In our tests on over 100 crystals, our DFT code's and VASP's mean charges of an element differed by 0.01 e in the median, and by about 0.3 e at most, in perchlorates, where our DFT code's match a calculation with all the electrons."}, "notes": ["Sites are numbered by element in the order of the structure's list, and are given only where an element's atoms differ by 0.05 e or more.", "A Bader charge is not an oxidation state: in a salt it's usually smaller, and in an alloy it also counts how the atoms share the space.", "Our own script averages the atoms' charges, and gives any maximum of the density on a bond between two like atoms of a non-metal or metalloid to those atoms.", "Electrons between the atoms, as in an electride, count as an atom's unless the density has a maximum there.", "The remaining notes are on the crystal's structure and ground state.", "r²SCAN+U can choose the wrong magnetic order, or give one to a crystal that really has none."], "caution": "The crystal's structure or ground state is in some doubt; see the notes after the results.", "values": {"mean_charges_e": {"Sr": 1.58, "Ca": 1.6, "Mn": 1.86, "Ti": 2.26, "O": -1.28}, "charges_of_unlike_sites_e": {"Mn1": 1.7, "Mn2": 1.7, "Mn3": 1.72, "Mn4": 1.98, "Mn5": 1.97, "O1": -1.33, "O2": -1.23, "O3": -1.28, "O4": -1.29, "O5": -1.26, "O6": -1.27, "O7": -1.28, "O8": -1.29, "O9": -1.31, "O10": -1.29, "O11": -1.27, "O12": -1.22}, "mean_basin_volumes_Å3": {"Sr": 15.5, "Ca": 11.6, "Mn": 8.0, "Ti": 7.7, "O": 12.4}}, "structure": {"cell": {"a": 10.622, "b": 10.658, "c": 7.659, "beta": 89.96}, "sites": [["Sr", "2a", -0.0081, 0, -0.0233], ["Ca", "2a", -0.003, 0, 0.4827], ["Ca", "2a", 0.4768, 0, 0.4808], ["Ca", "2a", 0.5008, 0, 0.9758], ["Ca", "4b", 0.2407, 0.2461, 0.9762], ["Ca", "4b", 0.2561, 0.2383, 0.4828], ["Mn", "2a", 0.2456, 0, 0.7259], ["Mn", "2a", 0.2456, 0, 0.2322], ["Mn", "2a", 0.7447, 0, 0.7214], ["Mn", "4b", 0.4994, 0.2497, 0.223], ["Mn", "4b", 0.5, 0.2486, 0.7322], ["Ti", "2a", 0.7386, 0, 0.2556], ["O", "2a", 0.2129, 0, 0.4782], ["O", "2a", 0.6937, 0, 0.4744], ["O", "4b", 0.1265, 0.1268, 0.7723], ["O", "4b", 0.1259, 0.376, 0.1696], ["O", "4b", 0.1265, 0.3761, 0.7884], ["O", "4b", 0.1275, 0.1266, 0.1767], ["O", "4b", 0.3756, 0.1231, 0.2559], ["O", "4b", 0.3756, 0.1229, 0.7059], ["O", "4b", 0.3735, 0.3762, 0.2581], ["O", "4b", 0.3731, 0.3758, 0.6892], ["O", "4b", 0.5351, 0.2456, 0.4766], ["O", "4b", 0.4574, 0.2524, 0.9778]], "relaxed_in": "r²SCAN+U (U = 1.7 eV on Mn and 1.4 eV on Ti)", "starting_structure": "a calculated one from the Materials Project"}, "ground_state": {"method": "r²SCAN+U", "program": "our DFT code", "energy_above_hull_meV_per_atom": 89, "magnetic_order": "ferrimagnetic", "kind_of_order_is_decided_in_this_method": false}, "notes_on_the_results": {"notes": ["The remaining notes are on the crystal's structure and ground state.", "The crystal's relaxation moved far from the starting structure.", "The magnetic order is undecided, since the lowest states are too close to rank with confidence.", "Against the structure on which the magnetic orders were first compared, the lowest one's relaxation shifts atoms by up to 0.05 Å.", "The crystal comes out as a metal with its U, which suits insulators: a U favours moments, and an order of charges or orbitals that would open a gap can be missed."]}, "run_times": {"this_property": ["Our DFT code, r²SCAN+U single point with Bader charges (38 atoms, 200 k-points, spin-polarised): 8.8 min on 16 vCPUs (Intel Xeon)."]}}